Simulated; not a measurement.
{"formula": "Sr2InMoO6", "space_group": "P2_1/c", "property": "relaxed structure and formation energy", "method": {"name": "r²SCAN+U (U = 2.7 eV on Mo)", "program": "dft", "known_error": "On oxides and halides with a U in our tests, it missed measured formation enthalpies by 0.03 eV per atom and volumes by 1% on average. Its competing phases and elements may have used any of our builds. Put on one zero, their energies agreed within 0.13 meV per atom in nine of ten, but about one magnetic run in fifty ended in another state."}, "notes": ["A learned potential took the relaxation's first steps, and DFT finished it. No distortion of lower symmetry was looked for, except any that an order of spins or orbitals brings, so the crystal may be unstable against one.", "The hull is built from a list of measured and predicted phases of these elements, in the same method. Most of those were relaxed by a learned potential and then loosely by DFT, which in a few left the potential's cell as it was.", "The energies of the metals with a U, and of O₂, F₂ and Cl₂, each have a shift that is fitted to measured formation enthalpies.", "A label such as O1 counts that element's sites, in the structure's order.", "Our list of phases has no other structure of this formula, so none was compared.", "The gap in r²SCAN+U may be too narrow, but a U on Mo or W can also open a gap in a crystal that is really a metal.", "r²SCAN+U can choose the wrong magnetic order, or give one to a crystal that really has none.", "A U can give moments to a compound with one d electron that really has none, as it does the metal SrVO₃, and VO₂, whose ions really pair."], "caution": "Some of these results are doubtful; see the notes after them.", "structure": {"cell": {"a": 5.694, "b": 5.74, "c": 9.883, "beta": 124.66}, "sites": [["Sr", "4e", 0.2557, 0.0318, 0.7513], ["In", "2a", 0, 0, 0], ["Mo", "2d", 0.5, 0, 0.5], ["O", "4e", 0.189, 0.0196, 0.2585], ["O", "4e", 0.2663, 0.6988, 0.0321], ["O", "4e", 0.3343, 0.2213, 0.0402]], "relaxed_in": "r²SCAN+U (U = 2.7 eV on Mo)", "before_relaxation": {"source": "a calculated one from the Alexandria database", "space_group": "P2_1/c", "cell": {"a": 5.76, "b": 5.84, "c": 9.997, "beta": 124.73}, "sites": [["Sr", "4e", 0.2566, 0.0358, 0.7509], ["In", "2a", 0, 0, 0], ["Mo", "2d", 0.5, 0, 0.5], ["O", "4e", 0.1825, 0.0251, 0.2585], ["O", "4e", 0.2675, 0.6979, 0.0355], ["O", "4e", 0.3403, 0.2202, 0.0444]]}}, "values": {"formation_energy_eV_per_atom": -2.58, "energy_above_hull_meV_per_atom": 8, "band_gap_eV": 1.18, "gap_is_direct": true, "least_direct_gap_eV": 1.18, "density_g_per_cm3": 6.03, "volume_Å3_per_atom": 13.28, "magnetic_order": "ferromagnetic", "kind_of_order_is_decided_in_this_method": true, "net_moment_μB_per_formula_unit": 1.0, "dimensions_of_bonding": 3, "is_polar": false, "nearest_neighbours_Å": {"Mo–O": 1.91, "In–O": 2.13, "Sr–O": 2.5}, "neighbours": {"Sr": "10 O (8 at 2.50 to 2.85 and 2 at 3.19 to 3.23 Å) [2 more O at 3.34 to 3.43 Å]", "In": "6 O (2 at 2.13, 2 at 2.14 and 2 at 2.20 Å) [InO₆ octahedron]", "Mo": "6 O (2 at 1.91 and 4 at 2.01 Å) [MoO₆ octahedron]", "O1": "1 Mo at 2.01 Å, 1 In at 2.14 Å (Mo–O–In 157°) and 4 Sr (2 at 2.50 to 2.61 and 2 at 3.19 to 3.23 Å)", "O2": "1 Mo at 1.91 Å, 1 In at 2.20 Å (Mo–O–In 159°) and 3 Sr (1 at 2.57, 1 at 2.78 and 1 at 2.85 Å)", "O3": "1 Mo at 2.01 Å, 1 In at 2.13 Å (Mo–O–In 155°) and 3 Sr (1 at 2.52, 1 at 2.76 and 1 at 2.84 Å)"}, "shortest_distances_of_other_pairs_Å": {"Sr–Mo": 3.36, "Sr–In": 3.38}, "lowest_mixture_of_other_formulas": [{"formula": "SrIn2O4", "space_group": "Pnma", "share_of_atoms": 0.35, "formation_energy_eV_per_atom": -2.327, "structure_is_from": "the Materials Project"}, {"formula": "Sr4Mo3O10", "space_group": "Pbca", "share_of_atoms": 0.283, "formation_energy_eV_per_atom": -2.695, "structure_is_by_analogy": true}, {"formula": "SrMoO4", "space_group": "I4_1/a", "share_of_atoms": 0.2, "formation_energy_eV_per_atom": -2.678, "structure_is_from": "the Materials Project"}, {"formula": "Sr3MoO6", "space_group": "P1", "share_of_atoms": 0.167, "formation_energy_eV_per_atom": -2.848, "structure_is_by_analogy": true}], "energy_above_that_mixture_meV_per_atom": 8}, "notes_on_the_results": {"notes": ["Through its 10 O, Sr shares faces with 2 Sr, 2 In and 2 Mo, edges with 4 Sr, 2 In and 2 Mo, and corners with 8 Sr. Through its 6 O, In shares faces with 4 Sr, edges with 4 Sr, and corners with 6 Mo. Through its 6 O, Mo shares faces with 4 Sr, edges with 4 Sr, and corners with 6 In.", "The formation energy is relative to fcc Sr (ferromagnetic in r²SCAN, unlike the real metal; the moments lower that metal by about 8 meV per Sr atom), tetragonal In, Mo's fitted energy and O₂'s fitted energy.", "Occupations of the d shells' natural orbitals, out of 1 for each spin, with U = 2.7 eV on Mo: Mo, majority 0.98, 0.41, 0.37, 0.35, 0.34 and minority 0.38, 0.37, 0.30, 0.29, 0.23.", "The electrons with a U may settle in several states, and this is the lowest that a search found in this cell.", "The band gap is direct, at Γ. Both edges of the gap belong to the majority spin. The valence bands are as high at a point near k = (0.09, 0, −0.25), to within 0.01 eV. Here k is in the reciprocal axes of the conventional cell."]}, "run_times": {"relaxation_and_ground_state": ["The learned potential PET-MAD, first guess at the structure, which DFT may not use (20 atoms): 20 s on 4 vCPUs (AMD EPYC).", "r²SCAN+U single point, 8 runs (20 atoms): from 9 s (36 k-points, light settings) to 34 s (36 k-points, spin-polarised) on 4 vCPUs (AMD EPYC), summing to 2.6 min.", "r²SCAN+U single point, 13 runs (spin-polarised): from 11 s (20 atoms, 36 k-points, light settings) to 2.9 min (80 atoms, 48 k-points) on 16 vCPUs (AMD EPYC), summing to 8.4 min.", "r²SCAN+U search for the lowest filling of the orbitals, 2 runs (20 atoms, 12 k-points, spin-polarised, light settings): 18 s to 6.7 min each on 4 vCPUs (AMD EPYC).", "r²SCAN+U relaxation (20 atoms, 36 k-points, spin-polarised, 13 steps): 33 s on 16 vCPUs (AMD EPYC).", "r²SCAN+U single point with band energies, 3 runs (20 atoms, 192 k-points, spin-polarised): from 17 s (bands at 16 k-points) to 57 s (bands at 97 k-points) on 16 vCPUs (AMD EPYC), summing to 95 s.", "Together these used 3.5 vCPU-hours."]}}